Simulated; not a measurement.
{"formula": "FeZn", "space_group": "Pmma", "property": "relaxed structure and formation energy", "method": {"name": "r²SCAN", "program": "dft", "known_error": "On magnetic metals in our tests, it missed measured formation enthalpies by 0.08 eV per atom and volumes by 2% on average. Its competing phases and elements may have used any of our builds. Put on one zero, their energies agreed within 0.13 meV per atom in nine of ten, but about one magnetic run in fifty ended in another state."}, "notes": ["A learned potential took the relaxation's first steps, and DFT finished it. No distortion of lower symmetry was looked for, except any that an order of spins or orbitals brings, so the crystal may be unstable against one.", "The hull is built from a list of measured and predicted phases of these elements, in the same method. Most of those were relaxed by a learned potential and then loosely by DFT, which in a few left the potential's cell as it was.", "In our tests the cohesive energies of 22 transition metals missed by 0.4 eV per atom on average, and a compound carries its elements' errors in proportion.", "The states at the Fermi level are averaged over about 0.1 eV.", "The formation energy is relative to ferromagnetic bcc Fe and hcp Zn.", "r²SCAN puts the magnetic metals Cr, Fe and Co too low in energy beside many of their compounds, so one that has been made can seem unstable, most of all where that element is among its competing phases. In our tests, the formation energies of CoSb, Co₂P, Zr₂Co, HfCo₂, FeGe, FeSi and Cr₃Si lay about 0.1 to 0.2 eV per atom above measured ones, but those of Pt's alloys with Cr or Fe (CrPt₃, FePt, FePt₃ and Fe₃Pt) lay about as far below.", "r²SCAN can give a metal moments that are too large, or that the real one lacks, and can choose the wrong order."], "values": {"formation_energy_eV_per_atom": -0.004, "energy_above_hull_meV_per_atom": 18, "cohesive_energy_eV_per_atom": 3.07, "band_gap_eV": 0.0, "states_at_fermi_level_per_eV_per_atom": 0.41, "unenhanced_sommerfeld_coefficient_mJ_per_K2_per_mol_of_atoms": 0.96, "density_g_per_cm3": 7.98, "volume_Å3_per_atom": 12.61, "magnetic_order": "antiferromagnetic", "kind_of_order_is_decided_in_this_method": true, "net_moment_μB_per_formula_unit": 0.0, "dimensions_of_bonding": 3, "is_polar": false, "nearest_neighbours_Å": {"Fe–Fe": 2.5, "Zn–Zn": 2.57}, "neighbours": {"Fe": "4 Fe (2 at 2.50 and 2 at 2.58 Å) and 8 Zn (2 at 2.60, 4 at 2.63 and 2 at 2.71 Å) [anticuboctahedron]", "Zn": "4 Zn (2 at 2.57 and 2 at 2.58 Å) and 8 Fe (2 at 2.60, 4 at 2.63 and 2 at 2.71 Å) [anticuboctahedron]"}, "lowest_mixture_of_other_formulas": [{"formula": "Fe4Zn9", "space_group": "I-43m", "share_of_atoms": 0.722, "formation_energy_eV_per_atom": -0.031, "structure_is_from": "the Materials Project"}, {"formula": "Fe", "share_of_atoms": 0.278}], "energy_above_that_mixture_meV_per_atom": 18}, "structure": {"cell": {"a": 4.207, "b": 2.584, "c": 4.638}, "sites": [["Fe", "2e", 0.25, 0, 0.1457], ["Zn", "2f", 0.25, 0.5, 0.6595]], "relaxed_in": "r²SCAN", "before_relaxation": {"source": "a calculated one from the Open Quantum Materials Database", "space_group": "Pmma", "cell": {"a": 4.223, "b": 2.631, "c": 4.519}, "sites": [["Fe", "2e", 0.25, 0, 0.1484], ["Zn", "2f", 0.25, 0.5, 0.6632]]}}, "notes_on_the_results": {"notes": ["Another structure of this formula, one from the Materials Project in space group P4/mmm, lies 8 meV per atom below the crystal. That structure has a formation energy of −0.013 eV per atom and 12.5 Å³ per atom, and is listed with 2 atoms in its primitive cell. On its own mesh of k-points, that structure's gap is zero in r²SCAN."]}, "run_times": {"relaxation_and_ground_state": ["The learned potential PET-OMat, first guess at the structure, which DFT may not use (4 atoms): 7 s on 4 vCPUs (Intel Xeon).", "r²SCAN single point, 13 runs: from 8 s (4 atoms, 168 k-points, spin-polarised) to 20 s (8 atoms, 462 k-points, spin-polarised, light settings) on 4 vCPUs (AMD EPYC), summing to 3.0 min.", "r²SCAN single point, 6 runs (spin-polarised): from 7 s (8 atoms, 450 k-points, light settings) to 18 s (8 atoms, 1,980 k-points) on 16 vCPUs (AMD EPYC), summing to 60 s.", "r²SCAN relaxation (4 atoms, 672 k-points, spin-polarised, 6 steps): 19 s on 4 vCPUs (AMD EPYC).", "r²SCAN relaxation, 3 runs (spin-polarised): from 10 s (8 atoms, 360 k-points, 5 steps) to 24 s (4 atoms, 3,960 k-points, 6 steps) on 16 vCPUs (AMD EPYC), summing to 49 s.", "r²SCAN single point (8 atoms, 448 k-points, spin-polarised, light settings): 28 s on 4 vCPUs (AMD EPYC).", "r²SCAN single point with band energies (8 atoms, 1,980 k-points, bands at 372 k-points, spin-polarised): 22 s on 16 vCPUs (AMD EPYC).", "Together these used 50 vCPU-minutes."]}}